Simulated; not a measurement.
{"formula": "La6PdAu", "space_group": "I4/mmm", "property": "Bader charges", "method": {"name": "r²SCAN, with Bader's analysis of the density", "program": "our DFT code", "known_error": "In our tests on over 100 crystals, our DFT code's and VASP's mean charges of an element differed by 0.01 e in the median, and by about 0.3 e at most, in perchlorates, where our DFT code's match a calculation with all the electrons."}, "notes": ["Sites are numbered by element in the order of the structure's list, and are given only where an element's atoms differ by 0.05 e or more.", "A Bader charge is not an oxidation state: in a salt it's usually smaller, and in an alloy it also counts how the atoms share the space.", "Our own script averages the atoms' charges, and gives any maximum of the density on a bond between two like atoms of a non-metal or metalloid to those atoms.", "Electrons between the atoms, as in an electride, count as an atom's unless the density has a maximum there.", "The values leave out spin–orbit coupling."], "values": {"mean_charges_e": {"La": 0.5, "Pd": -1.49, "Au": -1.53}, "charges_of_unlike_sites_e": {"La1": -0.01, "La2": 0.76}, "mean_basin_volumes_Å3": {"La": 30.4, "Pd": 28.4, "Au": 31.6}}, "structure": {"cell": {"a": 5.344, "c": 16.977}, "sites": [["La", "4e", 0, 0, 0.227], ["La", "8g", 0, 0.5, 0.1047], ["Pd", "2a", 0, 0, 0], ["Au", "2b", 0, 0, 0.5]], "relaxed_in": "r²SCAN", "starting_structure": "a calculated one from the Alexandria database"}, "ground_state": {"method": "r²SCAN", "program": "our DFT code", "energy_above_hull_meV_per_atom": 82, "magnetic_order": "none"}, "run_times": {"this_property": ["Our DFT code, r²SCAN single point with Bader charges (8 atoms, 392 k-points): 16 s on 4 vCPUs (AMD EPYC)."]}}